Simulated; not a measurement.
{"formula": "NaSmGeO4", "space_group": "Pnma", "property": "band gap under pressure", "method": {"name": "r²SCAN, from cells of slightly less and more volume with the shape and atoms relaxed, at 0 K", "program": "our DFT code", "known_error": "In our tests of r²SCAN on nine mostly stiff crystals without moments, the gap's dE/d ln V was on average 1.0 eV from the measured one and its dE/dP 7 meV per GPa, though a soft crystal's error per GPa can be many times that; none of those tests used our PAW files with 4f in the core."}, "notes": ["With 4f held in the core, the band edges are those of the other electrons, and the real crystal may have a 4f level between them.", "The remaining notes are on the crystal's structure and ground state.", "Sm is calculated as trivalent, with its 4f electrons held in the core, so their moment and levels are left out. Its PAW file is pslibrary's, regenerated with an added f projector that was set by agreement with VASP.", "Sm's empty 4f level may really lie below the conduction band, and narrow the gap.", "The gap in r²SCAN is usually too narrow, unless a real 4f level lies inside it."], "values": {"gap_slope_with_pressure_meV_per_GPa": 35.2, "gap_slope_with_log_volume_eV": -3.16, "least_direct_gap_slope_with_log_volume_eV": -3.62, "hydrostatic_bulk_modulus_GPa": 89.8}, "structure": {"cell": {"a": 11.617, "b": 6.585, "c": 5.307}, "sites": [["Na", "4a", 0, 0, 0], ["Sm", "4c", 0.2214, 0.25, 0.5008], ["Ge", "4c", 0.4053, 0.25, 0.0615], ["O", "4c", 0.0444, 0.25, 0.3147], ["O", "4c", 0.393, 0.25, 0.7366], ["O", "8d", 0.1699, 0.5456, 0.7102]], "relaxed_in": "r²SCAN", "starting_structure": "a calculated one from the Materials Project"}, "ground_state": {"method": "r²SCAN", "program": "our DFT code", "energy_above_hull_meV_per_atom": 0, "band_gap_eV": 4.27, "magnetic_order_without_4f_moments": "none"}, "notes_on_the_results": {"notes": ["With 2% less and more volume (steps of 0.02 in ln V), and the shape and atoms relaxed, the pressure changes by +1.87 and −1.72 GPa, which is a bulk modulus of 89.8 GPa. Each 1% of volume changes a by 0.31%, b by 0.34% and c by 0.35%.", "The r²SCAN gap changes by +62 meV when squeezed and by −64 meV when stretched, so dE/d ln V is −3.16 eV and dE/dP is 35.2 meV per GPa.", "The least direct gap changes by +71 meV when squeezed and by −74 meV when stretched, so its dE/d ln V is −3.62 eV and its dE/dP is 40.3 meV per GPa."]}, "run_times": {"this_property": ["Our DFT code, r²SCAN relaxation in a fixed cell, 6 runs (28 atoms, 108 k-points): from 17 s (2 steps) to 35 s (5 steps) on 16 vCPUs (AMD EPYC), summing to 2.7 min.", "Our DFT code, r²SCAN single point with band energies, 3 runs (28 atoms, 24 k-points, bands at 29 k-points): 9 to 11 s each on 16 vCPUs (AMD EPYC), summing to 29 s.", "Together these used 51 vCPU-minutes."]}}